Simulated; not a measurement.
{"formula": "K2AuSb", "space_group": "Cmcm", "property": "Mössbauer parameters", "of": {"nucleus": "197Au"}, "method": {"name": "r²SCAN+rVV10", "program": "dft", "known_error": "Those of linear gold(I) were 11 to 38% too small, and those of square-planar gold(III) up to 1.9 mm/s off, most of all where the measured one is near zero."}, "notes": ["Spin–orbit coupling is left out, which can move the gradients at and beside Au and Sb. In our tests it moved some heavy elements' by next to nothing, and Bi's in Bi₂Se₃ by over half.", "The line was fitted to shifts from −1.47 to +2.45 mm/s, so one outside that range may be further off.", "The remaining notes are on the crystal's structure and ground state.", "Without spin–orbit coupling, a narrow gap in r²SCAN+rVV10 of a compound of Sb, Te, Hg or Tl can be too wide as well as too narrow."], "structure": {"cell": {"a": 10.383, "b": 7.841, "c": 6.458}, "sites": [["K", "8g", 0.1701, 0.3329, 0.25], ["Au", "4a", 0, 0, 0], ["Sb", "4c", 0, 0.7308, 0.25]], "relaxed_in": "r²SCAN+rVV10", "starting_structure": "a calculated one from the Materials Project"}, "values": {"sites": {"Au": {"isomer_shift_mm_per_s": null, "quadrupole_splitting_mm_per_s": -5.06, "Vzz_1e21_V_per_m2": -47.7, "asymmetry": 0.06, "Vzz_axis": "towards a neighbouring Sb"}}}, "ground_state": {"method": "r²SCAN+rVV10", "program": "dft", "energy_above_hull_meV_per_atom": 0, "magnetic_order": "none"}, "notes_on_the_results": {"notes": ["The parameters are for atoms at rest. Velocities are for the γ ray of 77.3 keV. The splitting has the sign of eQVzz, for the ground level's tabulated quadrupole moment Q of +547 mb (Stone, IAEA, INDC(NDS)-0833, 2021).", "At Au the isomer shift comes out as +3.39 mm/s.", "By Löwdin's projections in the DFT code, Au's d orbitals hold 9.79 electrons, and dxy + dx²−y² − (dxz + dyz)/2 − dz² is +0.14, with z along the axis of Vzz. These counts move charge from anions to cations, so they compare only between sites with like neighbours, and to about 0.03 electron. A positive imbalance makes Vzz more positive, but uneven p orbitals, which aren't counted, often outweigh it.", "The isomer shift is against a source in Pt, from the density at the nucleus by a straight line that is fitted to the measured shifts of 12 sites. It misses those by nearly a fifth of their range, so the shift isn't given as a value."]}, "run_times": {"this_property": ["r²SCAN+rVV10 single point with electric field gradients (8 atoms, 144 k-points): 14 s on 4 vCPUs (Intel Xeon).", "r²SCAN+rVV10 single point (8 atoms, 144 k-points): 18 s on 4 vCPUs (AMD EPYC).", "Together these used 2.1 vCPU-minutes."]}}